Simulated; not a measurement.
{"material": "amorphous SiO₂/largely crystalline HfO₂ with an oxide layer of 75% Ac and 25% Sr", "family": "dipole layers between amorphous silica and largely crystalline hafnia", "design": {"dopant": "Ac", "codopant": "Sr", "share": 25}, "added_cations_1e14_per_cm2": {"Ac": 5.44, "Sr": 1.81}, "method": "Learned potentials made this structure. NEP89 quenched the two films, and PET-MAD relaxed them, and then, with every mass set to 25 u, melted the middle of the stack at 5000 K, held it at 3200 K for 4.5 ps, cooled it to 1400 K in 9 ps and then to 100 K, and relaxed it. r²SCAN at 500 eV (PAW, Γ point, dipole correction) then relaxed it for up to 12 steps, towards 0.12 eV/Å. Atoms tagged 0 stayed where the potentials put them, and those tagged 2 moved as one body. The undoped stacks' and crystalline oxides' values were calculated beforehand in the DFT code, with the same PAW files. A threshold shift is the vacuum step of a blank, which is the same stack with a layer of HfO₂, less this stack's.", "check_against_measurements": "This method missed its check: for six elements, differences between mean shifts were 0.32 V off, where 0.25 was allowed and predicting no change gives 0.44. That supports a large change's direction, and not its size. The other quantities are unchecked. No measured shift was compared for Ac. Measured with Sr alone, in other stacks: the most negative of five caps of unknown dose (Kirsch et al., Applied Physics Letters, 2008), whose shifts were 0.25 to 0.6 V in size (Sivasubramani et al., VLSI Symposium 2007).", "limits": "There is no silicon channel, gate metal or fixed charge, and the layer was put at the interface by hand. The potentials have no explicit long-range electrostatics. PET-MAD's energies favour large dipoles more than r²SCAN's do, so it probably exaggerates differences between layers. The slab's free faces can set its gap. The melt's height is fixed by an assumed volume for each oxide, which the added thickness mostly repeats.", "note": "This is one small glass. Its step scatters from glass to glass by 0.6 to 1.2 V, depending on the layer, so only the mean of many is a prediction. A state's shares are as the DFT code divides it among the atoms, and another division would give other shares.", "zero_of_the_shifts": "The blank only adds HfO₂ to HfO₂, which should shift nothing, yet its vacuum step lies 0.26 ± 0.05 V from that of the stack with no layer, for an unknown cause. So the zero of these shifts is unsure by about that much, and those from the blank were mostly more negative than the measured ones.", "threshold_shift_of_all_cells_V": {"mean": -0.721, "standard_error": 0.079, "cells": 128, "mean_from_the_stack_with_no_layer": -0.456}, "r2SCAN": {"vacuum_step_hafnia_less_silica_eV": -1.242, "slab_gap_eV": 4.189, "highest_filled_state_shares": {"Si": 0.01, "O": 0.95, "Hf": 0.03, "Ac": 0.01, "Sr": 0.0}, "lowest_empty_state_shares": {"Si": 0.0, "O": 0.41, "Hf": 0.58, "Ac": 0.01, "Sr": 0.0}, "threshold_shift_V": -0.85, "largest_force_left_eV_per_angstrom": 0.074, "dopants": {"Ac": {"effective_coordination_number": 5.77, "oxygen_bond_angstrom": 2.564, "share_of_its_oxygens_on_Si": 0.36, "share_of_its_oxygens_on_Hf": 0.64}, "Sr": {"effective_coordination_number": 6.31, "oxygen_bond_angstrom": 2.631, "share_of_its_oxygens_on_Si": 0.46, "share_of_its_oxygens_on_Hf": 0.62}}, "Si_O_Si_bridges": 43, "oxygens_on_one_Si": 10, "O_O_bonds": 0}, "structure_from_the_learned_potentials": {"cell_angstrom": [10.5, 10.5, 30.0], "elements": "Si O Si Si Si O O O O Si O O Si O O O O O Si O O Si O O Si Si O Si O Si O O O O Si O O Si O Si O O O Si Si O Si Si Si O Si O O O Si O O O O O O O O Si O O O O O Si O O O Hf Hf Hf Hf Hf Hf O Hf O Hf O O O O O Hf Hf O O O O Hf O O O Hf O O O O O Hf O O O O Hf Hf Hf Hf O O O O O O O O Hf O Hf O O O Hf O O O O Hf O O O O Hf O Hf O O Hf O Ac O O Sr Ac O Ac O Ac Sr Ac O O O O O O Ac O", "tags": "1111011000111011111000110010011000100100011110010011110001100100001101111212212111112121222112222111121212112122121122111121122111221122222212221111111111111111111", "positions_angstrom": [[9.489, 8.053, 12.015], [9.628, 6.537, 12.441], [6.101, 5.961, 15.147], [2.318, 7.342, 9.685], [8.864, 7.868, 6.508], [10.292, 2.331, 12.218], [1.763, 6.171, 10.707], [5.533, 2.681, 6.845], [7.373, 4.471, 6.206], [2.384, 2.802, 9.061], [5.728, 8.547, 12.662], [9.306, 3.982, 10.436], [4.242, 4.314, 13.482], [10.433, 10.126, 8.736], [6.925, 0.152, 11.868], [9.142, 1.42, 9.958], [6.606, 8.383, 10.144], [3.187, 1.649, 9.892], [7.897, 7.58, 9.565], [9.747, 3.645, 5.557], [7.304, 3.575, 8.65], [9.928, 2.061, 5.937], [3.403, 3.519, 14.577], [0.228, 9.092, 12.136], [4.35, 5.27, 8.965], [6.373, 3.944, 7.356], [2.451, 8.639, 10.655], [0.784, 9.171, 7.724], [3.167, 4.187, 8.846], [1.961, 5.895, 12.342], [1.064, 4.717, 12.948], [6.188, 0.344, 5.827], [8.029, 0.079, 7.672], [1.421, 7.861, 8.41], [10.11, 2.543, 10.635], [2.064, 2.247, 7.598], [4.922, 0.519, 8.179], [5.697, 3.46, 11.093], [10.311, 8.581, 6.587], [8.949, 4.845, 6.338], [3.718, 6.763, 9.045], [2.015, 7.446, 12.992], [4.806, 6.626, 15.783], [8.475, 4.6, 9.188], [4.64, 0.955, 9.71], [1.906, 10.106, 7.041], [2.13, 1.106, 6.464], [6.069, 9.447, 11.276], [5.07, 1.144, 6.679], [5.334, 5.141, 7.697], [6.991, 8.48, 13.738], [6.866, 9.609, 14.878], [5.651, 2.124, 10.179], [7.795, 5.96, 9.751], [7.746, 10.481, 6.066], [3.649, 1.097, 5.881], [9.071, 6.394, 5.833], [5.182, 4.788, 10.299], [4.557, 3.134, 12.324], [9.815, 1.931, 7.566], [0.899, 1.515, 5.466], [4.739, 10.14, 10.636], [9.45, 4.824, 7.895], [9.256, 0.728, 8.505], [8.181, 7.773, 7.993], [7.981, 8.925, 5.627], [3.529, 5.508, 12.677], [7.048, 3.552, 11.918], [8.751, 1.072, 5.349], [1.821, 8.866, 12.141], [5.681, 4.781, 14.075], [1.024, 2.867, 9.922], [3.264, 10.201, 17.866], [7.019, 9.191, 24.222], [1.64, 5.905, 19.198], [8.769, 6.607, 23.123], [5.266, 1.355, 23.12], [3.432, 2.822, 20.46], [5.266, 6.604, 23.124], [9.448, 3.958, 16.654], [7.44, 2.856, 16.651], [3.297, 2.544, 18.525], [10.472, 8.009, 20.682], [7.07, 6.958, 14.309], [1.765, 10.486, 24.591], [3.906, 0.655, 14.984], [0.022, 5.198, 22.643], [1.723, 1.543, 20.991], [0.018, 9.193, 24.222], [1.766, 6.605, 23.127], [0.014, 10.447, 22.638], [1.648, 2.037, 16.203], [0.3, 7.438, 18.788], [3.515, 10.442, 22.636], [0.018, 3.941, 24.224], [7.018, 2.468, 22.832], [1.765, 2.792, 24.648], [9.004, 9.396, 20.302], [0.699, 3.35, 17.43], [7.293, 6.562, 19.078], [10.209, 4.94, 19.018], [8.768, 8.042, 24.65], [8.404, 4.001, 20.847], [5.266, 10.483, 24.593], [6.761, 5.01, 20.398], [0.018, 7.724, 22.832], [5.434, 2.395, 16.692], [1.419, 9.43, 20.238], [8.765, 10.484, 24.597], [7.249, 8.082, 20.48], [8.768, 1.356, 23.122], [3.518, 9.191, 24.221], [10.288, 3.578, 20.722], [1.767, 8.045, 24.651], [9.13, 1.55, 20.984], [5.029, 4.089, 20.168], [7.019, 10.441, 22.637], [3.516, 7.717, 22.835], [8.426, 8.739, 13.047], [0.085, 10.276, 18.161], [5.614, 6.885, 20.982], [0.13, 0.52, 20.057], [0.017, 2.475, 22.829], [1.634, 8.932, 17.92], [8.823, 7.335, 16.81], [7.018, 7.718, 22.833], [8.764, 5.233, 24.594], [3.568, 1.39, 16.8], [2.018, 4.818, 17.519], [8.828, 6.83, 21.078], [5.267, 2.791, 24.646], [3.513, 5.19, 22.641], [8.574, 5.653, 17.712], [7.968, 1.138, 17.459], [7.015, 5.192, 22.639], [3.516, 2.468, 22.833], [5.265, 5.233, 24.596], [3.516, 3.94, 24.224], [8.769, 2.792, 24.65], [1.764, 1.357, 23.119], [4.89, 1.358, 20.905], [5.268, 8.042, 24.647], [7.017, 3.939, 24.222], [1.767, 5.234, 24.603], [7.031, 1.34, 19.737], [6.174, 9.514, 19.687], [9.118, 8.152, 10.436], [4.533, 4.711, 17.489], [3.878, 9.14, 20.426], [2.494, 10.066, 12.944], [6.136, 1.323, 13.725], [1.835, 4.201, 20.4], [9.19, 9.517, 16.271], [3.455, 8.597, 14.836], [1.971, 1.872, 13.583], [0.099, 2.351, 19.062], [7.841, 2.548, 14.733], [2.932, 7.42, 18.645], [7.005, 5.142, 16.256], [7.238, 3.964, 18.509], [1.175, 8.826, 16.059], [9.025, 4.395, 13.071], [1.614, 6.825, 21.051]]}, "structure_after_r2SCAN": {"cell_angstrom": [10.5, 10.5, 30.0], "elements": "Si O Si Si Si O O O O Si O O Si O O O O O Si O O Si O O Si Si O Si O Si O O O O Si O O Si O Si O O O Si Si O Si Si Si O Si O O O Si O O O O O O O O Si O O O O O Si O O O Hf Hf Hf Hf Hf Hf O Hf O Hf O O O O O Hf Hf O O O O Hf O O O Hf O O O O O Hf O O O O Hf Hf Hf Hf O O O O O O O O Hf O Hf O O O Hf O O O O Hf O O O O Hf O Hf O O Hf O Ac O O Sr Ac O Ac O Ac Sr Ac O O O O O O Ac O", "tags": "1111011000111011111000110010011000100100011110010011110001100100001101111212212111112121222112222111121212112122121122111121122111221122222212221111111111111111111", "positions_angstrom": [[9.603, 8.25, 11.926], [9.858, 6.761, 12.379], [6.306, 6.215, 14.834], [2.348, 7.375, 9.669], [8.864, 7.868, 6.508], [10.309, 2.407, 12.21], [1.769, 6.246, 10.708], [5.533, 2.681, 6.845], [7.373, 4.471, 6.206], [2.384, 2.802, 9.061], [5.875, 8.677, 12.564], [9.325, 4.022, 10.419], [4.366, 4.53, 13.46], [10.433, 10.126, 8.736], [7.126, 0.119, 11.516], [9.159, 1.455, 9.942], [6.462, 8.317, 9.987], [3.156, 1.635, 9.891], [7.834, 7.58, 9.542], [9.747, 3.645, 5.557], [7.304, 3.575, 8.65], [9.928, 2.061, 5.937], [3.696, 3.827, 14.722], [0.343, 9.272, 11.803], [4.35, 5.27, 8.965], [6.373, 3.944, 7.356], [2.6, 8.691, 10.568], [0.784, 9.171, 7.724], [3.167, 4.187, 8.846], [1.987, 6.054, 12.35], [1.162, 4.819, 12.966], [6.188, 0.344, 5.827], [8.029, 0.079, 7.672], [1.421, 7.861, 8.41], [10.104, 2.582, 10.635], [2.064, 2.247, 7.598], [4.922, 0.519, 8.179], [5.694, 3.543, 11.064], [10.311, 8.581, 6.587], [8.949, 4.845, 6.338], [3.718, 6.763, 9.045], [2.055, 7.625, 12.926], [5.041, 6.948, 15.443], [8.472, 4.609, 9.184], [4.628, 0.987, 9.699], [1.906, 10.106, 7.041], [2.13, 1.106, 6.464], [6.127, 9.462, 11.11], [5.07, 1.144, 6.679], [5.334, 5.141, 7.697], [7.181, 8.678, 13.591], [6.938, 9.786, 14.724], [5.579, 2.206, 10.156], [7.798, 5.966, 9.753], [7.746, 10.481, 6.066], [3.649, 1.097, 5.881], [9.071, 6.394, 5.833], [5.203, 4.873, 10.293], [4.547, 3.29, 12.314], [9.815, 1.931, 7.566], [0.899, 1.515, 5.466], [4.756, 10.206, 10.647], [9.45, 4.824, 7.895], [9.256, 0.728, 8.505], [8.181, 7.773, 7.993], [7.981, 8.925, 5.627], [3.566, 5.672, 12.667], [7.072, 3.536, 11.835], [8.751, 1.072, 5.349], [1.912, 9.008, 12.01], [5.867, 5.034, 13.784], [1.035, 2.904, 9.931], [3.468, 10.702, 17.379], [7.169, 9.761, 23.769], [1.776, 6.452, 18.732], [8.919, 7.177, 22.67], [5.416, 1.925, 22.667], [3.547, 3.341, 19.982], [5.416, 7.174, 22.671], [9.667, 4.356, 16.213], [7.666, 3.172, 16.372], [3.292, 3.063, 18.04], [10.633, 8.591, 20.22], [7.344, 7.116, 13.997], [1.915, 11.056, 24.138], [4.128, 1.022, 14.572], [0.172, 5.768, 22.191], [1.816, 2.15, 20.551], [0.168, 9.764, 23.77], [1.916, 7.175, 22.674], [0.164, 11.017, 22.186], [1.756, 2.386, 15.752], [0.468, 8.016, 18.349], [3.665, 11.012, 22.183], [0.168, 4.511, 23.772], [7.168, 3.038, 22.38], [1.915, 3.362, 24.195], [9.136, 9.954, 19.792], [0.97, 3.779, 16.953], [7.457, 6.949, 18.647], [10.369, 5.497, 18.618], [8.918, 8.612, 24.197], [8.624, 4.59, 20.516], [5.416, 11.054, 24.14], [6.922, 5.431, 19.953], [0.168, 8.294, 22.38], [5.685, 2.695, 16.479], [1.568, 10.027, 19.805], [8.915, 11.054, 24.144], [7.392, 8.518, 19.973], [8.918, 1.926, 22.669], [3.668, 9.761, 23.768], [10.472, 4.105, 20.281], [1.917, 8.615, 24.198], [9.305, 2.113, 20.547], [5.12, 4.62, 19.667], [7.169, 11.011, 22.184], [3.666, 8.287, 22.382], [8.672, 9.02, 13.043], [0.316, 10.835, 17.675], [5.765, 7.392, 20.542], [0.261, 1.078, 19.553], [0.167, 3.045, 22.377], [1.824, 9.493, 17.462], [9.012, 7.671, 16.386], [7.168, 8.288, 22.38], [8.914, 5.803, 24.141], [3.79, 1.894, 16.322], [2.157, 5.359, 17.067], [9.009, 7.418, 20.639], [5.417, 3.362, 24.194], [3.663, 5.76, 22.188], [8.781, 6.028, 17.301], [8.213, 1.48, 17.179], [7.165, 5.762, 22.186], [3.666, 3.038, 22.38], [5.415, 5.803, 24.144], [3.666, 4.51, 23.771], [8.919, 3.362, 24.197], [1.914, 1.927, 22.666], [5.017, 1.934, 20.489], [5.418, 8.613, 24.194], [7.167, 4.509, 23.769], [1.917, 5.804, 24.15], [7.168, 1.704, 19.389], [6.272, 9.934, 19.257], [8.958, 8.269, 10.441], [4.642, 5.099, 17.096], [3.987, 9.499, 19.997], [2.57, 10.237, 12.764], [6.378, 1.455, 13.39], [2.01, 4.778, 19.97], [9.336, 9.94, 15.897], [3.713, 8.955, 14.617], [2.132, 2.123, 13.247], [0.27, 2.906, 18.594], [8.051, 2.706, 14.497], [3.097, 7.932, 18.176], [7.196, 5.396, 15.931], [7.47, 4.302, 18.214], [1.364, 9.286, 15.635], [9.107, 4.614, 13.071], [1.8, 7.426, 20.597]]}, "run_times": ["melt and quench of 2 cells with the learned potential PET-MAD, 64 runs (163 atoms): 2,123 to 6,211 s each on 4 vCPUs (AMD EPYC, Intel Xeon).", "r²SCAN relaxation, 128 runs (163 atoms): 343 to 2,501 s each on 16 vCPUs (AMD EPYC, Intel Xeon).", "HSE06 single point, 4 runs (163 atoms): 776 to 2,224 s each on 16 vCPUs (AMD EPYC, Intel Xeon)."]}